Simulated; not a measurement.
{"formula": "CsGdHgS3", "space_group": "Cmcm", "property": "magnetic ground state among collinear orders", "method": {"name": "r²SCAN+rVV10", "program": "dft", "known_error": "On compounds whose moments are Gd's in our tests, it told rightly whether a magnet has a net moment or is an antiferromagnet in 74 of 88, and gave a net moment to 14 of the 68 antiferromagnets. Its competing phases and elements may have used any of our builds. Put on one zero, their energies agreed within 0.13 meV per atom in nine of ten, but about one magnetic run in fifty ended in another state."}, "notes": ["The moments are spins alone, and a site's is that within a sphere whose radius is about 0.4 of its atom's shortest bond.", "The values with spin–orbit coupling rest on a further run, with no atom moved and the spins started along c. All the others leave it out.", "The gap in r²SCAN+rVV10 is typically 20 to 30% too narrow, by our tests."], "caution": "Some of these results are doubtful; see the notes after them.", "structure": {"cell": {"a": 4.145, "b": 15.344, "c": 10.726}, "sites": [["Cs", "4c", 0, 0.2629, 0.25], ["Gd", "4a", 0, 0, 0], ["Hg", "4c", 0, 0.5533, 0.25], ["S", "4c", 0, 0.9454, 0.25], ["S", "8f", 0, 0.3799, 0.541]], "relaxed_in": "r²SCAN+rVV10", "starting_structure": "a calculated one, made by putting other elements into a structure from the Materials Project or the Crystallography Open Database and relaxing it with the learned potential PET-OMat"}, "values": {"magnetic_order": "antiferromagnetic", "kind_of_order_is_decided_in_this_method": true, "net_moment_μB_per_formula_unit": 0.0, "site_moments_μB": {"Gd": [6.96, -6.96]}, "with_spin_orbit": {"sizes_of_spin_moments_μB": {"Gd": 6.94}}, "without_it_on_the_same_k_points": {"sizes_of_spin_moments_μB": {"Gd": 6.96}}, "list_of_orders": [{"order": "the ground state's order (spins opposed in all of the Gd–Gd pairs at 4.14 Å, all at 5.36 Å and half at 7.95 Å)", "energy_meV_per_magnetic_atom": -2.3}, {"order": "spins opposed in all of the Gd–Gd pairs at 4.14 Å, half at 5.36 Å and half at 7.95 Å", "energy_meV_per_magnetic_atom": -2.0}, {"order": "spins opposed in all of the Gd–Gd pairs at 4.14 Å, none at 5.36 Å and half at 7.95 Å", "energy_meV_per_magnetic_atom": -1.5}, {"order": "spins opposed in none of the Gd–Gd pairs at 4.14 Å, all at 5.36 Å and all at 7.95 Å", "energy_meV_per_magnetic_atom": -0.9}, {"order": "parallel spins", "energy_meV_per_magnetic_atom": 0}]}, "ground_state": {"method": "r²SCAN+rVV10", "program": "dft", "energy_above_hull_meV_per_atom": 1}, "notes_on_the_results": {"notes": ["By their coarse meshes of k-points, the list's energies can be several meV off.", "Spins are opposed in all of the Gd–Gd pairs at 4.14 Å and in all at 5.36 Å. The spins form alternating (112) layers, 3.2 Å apart. The pairs that S bridges at over 140° are Gd–S–Gd at 5.36 Å (145°), all opposed.", "This is the lowest state found from nine collinear starts. The list's distances and energies, per Gd, are from rougher runs with fewer k-points, on the structure relaxed from parallel spins. With the full k-points, and relaxed only where that promised a gain, this state lies 2.1 meV per Gd below parallel spins. Relaxing this order promised next to no gain, so its structure is the one to which the parallel start relaxed. The list leaves out further states, from −0.9 up."]}}